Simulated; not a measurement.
{"title": "SiCl₃* + H* → SiCl₂* + HCl(g), at the two atoms of one dimer (Si–SiCl₃ and Si–H) on otherwise H-covered Si(001)-2×1", "sort": "elimination from an adsorbed fragment", "process": "epitaxy on Si from the vapour, or its doping, pretreatment or contamination", "equation": "SiCl₃* + H* → SiCl₂* + HCl(g)", "surface": "H-covered Si(001)-2×1: rows of dimers, eight to a cell. Each dangling bond bears H, except at the reacting site. The site is the two atoms of one dimer (Si and Si), of which the first bears SiCl₃ and the second H. In the equation, * marks a group on the surface.", "series": [{"series": "elimination from an adsorbed fragment, as the reaction changes (crystal: Si; face: (001)-2×1; cover of the other sites: H; site: the two atoms of one dimer)", "what_changes": "the reaction", "here": "SiCl₃* + H* → SiCl₂* + HCl(g), at the two atoms of one dimer (Si–SiCl₃ and Si–H)"}, {"series": "elimination from an adsorbed fragment, as the crystal changes (reaction: SiCl₃* + H* → SiCl₂* + HCl(g); face: (001)-2×1; cover of the other sites: H; site: the two atoms of one dimer)", "what_changes": "the crystal", "here": "Si, at the two atoms of one dimer (Si–SiCl₃ and Si–H)"}, {"series": "elimination from an adsorbed fragment, as the face changes (reaction: SiCl₃* + H* → SiCl₂* + HCl(g); crystal: Si; cover of the other sites: H)", "what_changes": "the face", "here": "(001)-2×1, at the two atoms of one dimer (Si–SiCl₃ and Si–H)"}, {"series": "elimination from an adsorbed fragment, as the site changes (reaction: SiCl₃* + H* → SiCl₂* + HCl(g); crystal: Si; face: (001)-2×1; cover of the other sites: H)", "what_changes": "the site", "here": "at the two atoms of one dimer (Si–SiCl₃ and Si–H)"}, {"series": "elimination from an adsorbed fragment, as the site's atoms change (reaction: SiCl₃* + H* → SiCl₂* + HCl(g); crystal: Si; face: (001)-2×1; cover of the other sites: H; site: the two atoms of one dimer)", "what_changes": "the site's atoms", "here": "at the two atoms of one dimer (Si–SiCl₃ and Si–H)"}], "method": {"slab": "The slab has 7 atomic layers, and was built at the bulk's r²SCAN+rVV10 lattice constants. Its lowest two layers are held, as is the underside's ending of H. The top's reconstruction and cover were chosen, and weren't tested against others. For this record DFT relaxed all but the 64 held atoms of the slab's 163 (Si₁₁₃H₄₇Cl₃), in a periodic cell of 15.37 by 15.37 Å at 90° (2.36 nm²) that is 25 Å high.", "dft": "Plane-wave PAW DFT in our DFT code, with a cutoff of 510 eV (around which the plane waves fade out), the single k-point (0.25, 0.25), Gaussian smearing of 0.02 eV and a dipole correction. Each gas is one molecule in a box, at the same cutoff. Structures were converged on r²SCAN+rVV10's own forces, to 0.03 eV/Å unless a doubt says otherwise, by our optimiser, in which a learned potential only chooses the next point. Each energy is then a single point with a search for lower electronic states, magnetic ones included. The values in HSE06-D3(BJ), rev-vdW-DF2, RPBE and ωB97M-V are such single points on r²SCAN+rVV10's structures, and not those methods' own minima or saddles. RPBE has no dispersion term, so can put a state that dispersion binds, as it does a large adsorbed molecule, far too high.", "search": "Paths were searched with the potential PET-MAD (PET-MAD-S 1.6, learned from r²SCAN without spin), with D3(BJ) added. From 6 choices of reacting atoms it relaxed 95 poses with the bonds half made, tried to climb from 6 of them to saddles, and drove the bonds from 10 other starts, and found 16 paths, repeats included. The choices were of these sorts: the group's Cl leaves with the other site's H; the group's Cl leaves with the other site's H, and its Si atom bonds to that site. One of the lowest paths was then tried in DFT. Each saddle has a negative curvature in DFT, and was followed down on both sides. A lower path, or another reaction altogether, may exist.", "clusters": "A value “on a cluster” is the slab's in ωB97M-V, plus the named method's less ωB97M-V's on H9Cl3Si5, which is cut from each structure around the reacting atoms, with H on its 8 cut bonds. A gas is its own cluster. Those runs are our DFT code's, all-electron and scalar-relativistic, with the functionals in x2c-TZVPPall with added diffuse functions, and with no counterpoise correction. CCSD(T) is on restricted Hartree–Fock orbitals, with a frozen core and frozen natural orbitals, in x2c-TZVPPall, and MP2 adds the step to x2c-QZVPPall with diffuse functions, without extrapolating. Whatever the cluster leaves out, such as most of a molecule's binding by dispersion, stays the hybrid's. As a test of the cut, the change from r²SCAN+rVV10 to ωB97M-V in the barrier differs by 0.06 eV between cluster and slab, or 2% of that value.", "zero_point_terms": "They are harmonic, from the vibrations of 9 atoms at and around the reacting bonds, with all the others held. Each is for r²SCAN+rVV10's own states, and needn't suit a method whose value is between others.", "warnings": "The optimiser's points go through the program's interface for dynamics, which can warn of a trajectory's energy whenever the search jumps to an unrelated structure. A real change of electronic state at a given structure shows against its single point, and is then listed as a doubt."}, "known_errors": ["This sort of step hasn't been checked against measurements. Where 17 of our saddles' energies from the gas were set against experiments, mostly for small molecules on silicon and metals, r²SCAN+rVV10 was off by 0.38 eV on average (70% of their mean size), and too low in 16. On the same structures the error was 0.30 eV (55%) in rev-vdW-DF2, 0.28 eV (51%) in RPBE.", "In 94 random steps of this kind, a second search with two to four times the tries found a path more than 0.1 eV lower, or one with no barrier, in 6, where barriers averaged 1.0 eV. Six slower ones hadn't ended, and neither search can find a mechanism that wasn't among its routes.", "On our structures, mostly of non-metals, VASP's single points repeated 133 of r²SCAN+rVV10's barriers to 0.008 eV on average (1% of their mean size), and 159 reaction energies to 0.012 eV (1%). A finer k-mesh moved such values by under 0.01 eV on average (under 1%), and by 0.17 eV at most.", "Energies are electronic ones, extrapolated to no smearing, with no zero-point, thermal or entropy terms and no spin–orbit coupling. They hold for this slab and coverage, and the slab's size wasn't varied for this case."], "reacting_bonds": {"site_and_mechanism": "the group's Cl leaves with the other site's H, and its Si atom bonds to that site", "bonds_to_form": ["Cl161–H159", "Si160–Si12"], "bonds_to_break": ["Si160–Cl161", "Si12–H159"]}, "outcome": "One saddle was found on the path.", "values": [{"quantity": "barrier", "definition": "The energy of the saddle less that of the surface before the step.", "eV": {"r²SCAN+rVV10": 2.89, "CCSD(T) on a cluster": 3.33, "HSE06-D3(BJ)": 2.97, "rev-vdW-DF2": 2.75, "RPBE": 2.68, "ωB97M-V": 3.32}, "agreement": "The slab's 4 methods with dispersion span 0.57 eV, or 20% of r²SCAN+rVV10's value.", "zero_point_term_to_add_eV": {"r²SCAN+rVV10": -0.1}}, {"quantity": "reverse barrier", "definition": "The energy of the saddle less that of the path's end.", "eV": {"r²SCAN+rVV10": 0.78, "CCSD(T) on a cluster": 1.07, "HSE06-D3(BJ)": 0.87, "rev-vdW-DF2": 0.76, "RPBE": 0.74, "ωB97M-V": 0.99}, "agreement": "The slab's 4 methods with dispersion span 0.23 eV, or 29% of r²SCAN+rVV10's value.", "zero_point_term_to_add_eV": {"r²SCAN+rVV10": -0.06}}, {"quantity": "reaction energy", "definition": "The energy of the products apart less that of the surface before the step. It's negative where the step releases energy. The surface after was relaxed from this path's end, and may not be in its lowest form.", "eV": {"r²SCAN+rVV10": 2.35, "CCSD(T) on a cluster": 2.48, "HSE06-D3(BJ)": 2.39, "rev-vdW-DF2": 2.23, "RPBE": 1.79, "ωB97M-V": 2.56}, "agreement": "The slab's 4 methods with dispersion agree on the sign, and span 0.33 eV, or 14% of r²SCAN+rVV10's value. RPBE, without dispersion, has the same sign as r²SCAN+rVV10.", "zero_point_term_to_add_eV": {"r²SCAN+rVV10": -0.07}}, {"quantity": "reaction energy before anything leaves", "definition": "The energy of the path's end less that of the surface before the step.", "eV": {"r²SCAN+rVV10": 2.11, "CCSD(T) on a cluster": 2.26, "HSE06-D3(BJ)": 2.1, "rev-vdW-DF2": 2.0, "RPBE": 1.93, "ωB97M-V": 2.32}, "agreement": "The slab's 4 methods with dispersion agree on the sign, and span 0.32 eV, or 15% of r²SCAN+rVV10's value. RPBE, without dispersion, has the same sign as r²SCAN+rVV10.", "zero_point_term_to_add_eV": {"r²SCAN+rVV10": -0.04}}, {"quantity": "desorption energy of what leaves", "definition": "The energy of the products apart less that of the path's end. It includes the surface's relaxation afterwards, and no barrier to it was searched for.", "eV": {"r²SCAN+rVV10": 0.24, "CCSD(T) on a cluster": 0.22, "HSE06-D3(BJ)": 0.29, "rev-vdW-DF2": 0.23, "RPBE": -0.15, "ωB97M-V": 0.24}, "agreement": "The slab's 4 methods with dispersion agree on the sign, and span 0.06 eV, or 25% of r²SCAN+rVV10's value. RPBE, without dispersion, has the opposite sign to r²SCAN+rVV10.", "zero_point_term_to_add_eV": {"r²SCAN+rVV10": -0.03}}], "rate_constants": {"about": "log₁₀ of rates in s⁻¹ over one saddle at one site, by harmonic transition-state theory. Each takes its method's energies, and r²SCAN+rVV10's quantum vibrations of the atoms that the zero-point terms cover, with those under 50 cm⁻¹ raised to that. The spread is that of the methods with dispersion. It isn't the whole error, since tunnelling, other paths, anharmonic motion and the other atoms' entropy are left out. None is given where a barrier is too low for the theory, or from a molecule that the method binds by under 3kT. They haven't been checked against measurements, and aren't rates of growth or etching.", "tables": [{"of": "From the surface before the step over the saddle.", "rates": [{"celsius": 400, "log10_per_second": {"r²SCAN+rVV10": -7.7, "CCSD(T) on a cluster": -11.0, "HSE06-D3(BJ)": -8.3, "rev-vdW-DF2": -6.6, "RPBE": -6.1, "ωB97M-V": -10.9}, "spread_in_decades": 4.4}, {"celsius": 600, "log10_per_second": {"r²SCAN+rVV10": -2.8, "CCSD(T) on a cluster": -5.4, "HSE06-D3(BJ)": -3.3, "rev-vdW-DF2": -2.0, "RPBE": -1.6, "ωB97M-V": -5.3}, "spread_in_decades": 3.4}, {"celsius": 800, "log10_per_second": {"r²SCAN+rVV10": 0.2, "CCSD(T) on a cluster": -1.8, "HSE06-D3(BJ)": -0.1, "rev-vdW-DF2": 0.9, "RPBE": 1.3, "ωB97M-V": -1.7}, "spread_in_decades": 2.7}, {"celsius": 1000, "log10_per_second": {"r²SCAN+rVV10": 2.3, "CCSD(T) on a cluster": 0.6, "HSE06-D3(BJ)": 2.0, "rev-vdW-DF2": 2.9, "RPBE": 3.2, "ωB97M-V": 0.7}, "spread_in_decades": 2.3}]}, {"of": "Backwards from the path's end over the saddle. The molecule can desorb instead, so this doesn't rank gases by how readily they react.", "rates": [{"celsius": 400, "log10_per_second": {"r²SCAN+rVV10": 6.2, "CCSD(T) on a cluster": 4.0, "HSE06-D3(BJ)": 5.5, "rev-vdW-DF2": 6.4, "RPBE": null, "ωB97M-V": 4.6}, "spread_in_decades": 2.4}, {"celsius": 600, "log10_per_second": {"r²SCAN+rVV10": null, "CCSD(T) on a cluster": null, "HSE06-D3(BJ)": 6.9, "rev-vdW-DF2": null, "RPBE": null, "ωB97M-V": null}}]}]}, "states": {"about": "All of these are r²SCAN+rVV10's, unless a key names another method. An atom's number is its place in the cell, and a bonded neighbour is any atom within about 1.3 times the sum of the covalent radii, which at a saddle can be a mere contact. Energies count from the surface before the step, with any arriving gas far away. An imaginary wavenumber is from DFT's curvature along a direction that the optimiser's model gave, so its size is a lower limit. Stiff vibrations are the harmonic ones above 1300 cm⁻¹, of the atoms around the reacting bonds alone. Bader's charges are left out where their basins were doubtful, and on a slab with covalent bonds between like atoms, where their signs can mislead. Löwdin's are on another scale, and are too positive by the electrons that their orbitals miss, as their mean shows. A slab's gap and edges are those of the whole thin slab at its k-points, surface states and underside included, so they aren't the material's own. Those points omit Γ, so they can overstate even the slab's gap, and serve only to compare states. Where a molecule has no bound empty level, its LUMO is a state of its box. The dipole is the whole cell's, and is positive where its positive end is on top.", "in_order": [{"state": "the surface before the step", "is": "a minimum", "energy_eV": 0.0, "lengths_Å": {"Cl161–H159": 5.53, "Si160–Si12": 4.03, "Si160–Cl161": 2.06, "Si12–H159": 1.49}, "stiff_vibrations_per_cm": [2169], "bonded_neighbours_Å": {"Si12": "H159 1.49, Si28 2.36, Si24 2.36, Si11 2.41", "H159": "Si12 1.49", "Si160": "Cl162 2.05, Cl161 2.06, Cl163 2.06, Si11 2.34", "Cl161": "Si160 2.06"}, "loewdin_charges_e": {"Si12": 0.17, "H159": -0.04, "Si160": 0.92, "Cl161": -0.22, "mean of all atoms": 0.04}, "gap_eV": {"r²SCAN+rVV10": 1.97, "HSE06-D3(BJ)": 2.42}, "band_edges_from_the_vacuum_eV": {"r²SCAN+rVV10": {"highest_filled": -5.53, "lowest_empty": -3.56}, "HSE06-D3(BJ)": {"highest_filled": -5.79, "lowest_empty": -3.36}}, "dipole_e_Å": 0.0}, {"state": "the path's start", "is": "a minimum", "energy_eV": 0.0, "lengths_Å": {"Cl161–H159": 3.4, "Si160–Si12": 4.0, "Si160–Cl161": 2.05, "Si12–H159": 1.49}}, {"state": "the saddle", "is": "a saddle", "energy_eV": 2.89, "lengths_Å": {"Cl161–H159": 1.76, "Si160–Si12": 2.5, "Si160–Cl161": 2.74, "Si12–H159": 1.76}, "angles_deg": {"Si160–Cl161–H159": 39, "Si12–H159–Cl161": 168, "Cl161–Si160–Si12": 84, "H159–Si12–Si160": 45}, "imaginary_wavenumber_per_cm": 486, "bonded_neighbours_Å": {"Si12": "H159 1.76, Si28 2.34, Si24 2.34, Si11 2.39, Si160 2.50", "H159": "Si12 1.76, Si160 1.77", "Si160": "H159 1.77, Cl163 2.03, Cl162 2.03, Si11 2.34, Si12 2.50", "Cl161": "none"}, "loewdin_charges_e": {"Si12": 0.12, "H159": 0.08, "Si160": 0.89, "Cl161": -0.48, "mean of all atoms": 0.04}, "gap_eV": {"r²SCAN+rVV10": 1.98, "HSE06-D3(BJ)": 2.43}, "dipole_e_Å": -0.41}, {"state": "the path's end", "is": "a minimum", "energy_eV": 2.11, "lengths_Å": {"Cl161–H159": 1.3, "Si160–Si12": 2.33, "Si160–Cl161": 4.08, "Si12–H159": 2.55}, "stiff_vibrations_per_cm": [2605], "bonded_neighbours_Å": {"Si12": "Si160 2.33, Si28 2.35, Si24 2.35, Si11 2.47", "H159": "Cl161 1.30", "Si160": "Cl163 2.05, Cl162 2.05, Si11 2.30, Si12 2.33", "Cl161": "H159 1.30"}, "loewdin_charges_e": {"Si12": -0.07, "H159": 0.23, "Si160": 0.69, "Cl161": -0.2, "mean of all atoms": 0.04}, "gap_eV": {"r²SCAN+rVV10": 1.99, "HSE06-D3(BJ)": 2.44}, "dipole_e_Å": -0.05}, {"state": "the surface after the step", "is": "a minimum", "lengths_Å": {"Si160–Si12": 2.31}, "bonded_neighbours_Å": {"Si12": "Si160 2.31, Si28 2.34, Si24 2.34, Si11 2.47", "Si160": "Cl162 2.05, Cl163 2.05, Si11 2.31, Si12 2.31"}, "loewdin_charges_e": {"Si12": -0.04, "Si160": 0.7, "mean of all atoms": 0.04}, "gap_eV": {"r²SCAN+rVV10": 1.99, "HSE06-D3(BJ)": 2.45}, "band_edges_from_the_vacuum_eV": {"r²SCAN+rVV10": {"highest_filled": -5.52, "lowest_empty": -3.53}, "HSE06-D3(BJ)": {"highest_filled": -5.78, "lowest_empty": -3.34}}, "dipole_e_Å": 0.03}, {"state": "the leaving gas", "is": "a molecule of HCl", "lengths_Å": {"Cl161–H159": 1.28}, "stiff_vibrations_per_cm": [2970], "bonded_neighbours_Å": {"H159": "Cl161 1.28", "Cl161": "H159 1.28"}, "loewdin_charges_e": {"H159": 0.28, "Cl161": -0.19, "mean of all atoms": 0.05}, "homo_lumo_gap_eV": {"r²SCAN+rVV10": 7.77, "HSE06-D3(BJ)": 8.29}}]}, "structures": {"about": "Positions in Å of the reacting groups and the atoms that hold them, with the vacuum along +z. The slab is periodic in its plane, so two bonded atoms may be printed a cell apart. The minima and saddles are r²SCAN+rVV10's.", "the path's start": "Si11 8.40 7.70 14.95; Si12 10.81 7.69 14.99; Si24 11.42 5.77 13.77; Si28 11.42 9.61 13.77; H159 11.32 7.69 16.39; Si160 7.39 7.82 17.05; Cl161 8.74 8.18 18.55; Cl162 6.00 9.34 17.09; Cl163 6.35 6.11 17.52", "the saddle": "Si11 8.36 7.69 14.95; Si12 10.75 7.69 14.74; Si24 11.43 5.69 13.74; Si28 11.43 9.69 13.74; H159 11.27 7.69 16.42; Si160 9.58 7.69 16.95; Cl161 12.13 7.69 17.96; Cl162 9.28 9.42 17.98; Cl163 9.28 5.96 17.98", "the path's end": "Si11 8.35 7.69 14.88; Si12 10.82 7.69 14.89; Si24 11.43 5.72 13.78; Si28 11.42 9.67 13.77; H159 12.29 8.65 16.74; Si160 9.55 7.69 16.84; Cl161 13.28 9.29 17.27; Cl162 9.54 9.36 18.03; Cl163 9.60 6.02 18.03"}, "run_times": ["relaxations with the learned potential PET-MAD and D3(BJ) (163 atoms): 51 s on 8 vCPUs (AMD EPYC).", "search for the step's paths with the learned potential PET-MAD and D3(BJ) (163 atoms): 1,667 s on 16 vCPUs (AMD EPYC).", "r²SCAN+rVV10 relaxation in our DFT code, with the learned potential PET-MAD choosing the steps, 2 runs (161 to 163 atoms): 68 to 96 s each on 16 vCPUs (AMD EPYC).", "r²SCAN+rVV10 single point in our DFT code, with a search for lower electronic states, 6 runs (161 to 163 atoms): 109 to 868 s each on 16 vCPUs (AMD EPYC).", "r²SCAN+rVV10 search for saddles and their ends in our DFT code, with the learned potential PET-MAD choosing the steps (163 atoms): 1,549 s on 16 vCPUs (AMD EPYC).", "r²SCAN+rVV10 relaxation of a molecule in our DFT code, with the learned potential PET-MAD choosing the steps (2 atoms): 36 s on 8 vCPUs (AMD EPYC).", "r²SCAN+rVV10 single point of a molecule in our DFT code, with a search for lower electronic states (2 atoms): 21 s on 8 vCPUs (AMD EPYC).", "rev-vdW-DF2 single point of a molecule in our DFT code, with a search for lower electronic states (2 atoms): 10 s on 8 vCPUs (AMD EPYC).", "RPBE single point of a molecule in our DFT code, with a search for lower electronic states (2 atoms): 7 s on 8 vCPUs (AMD EPYC).", "HSE06-D3(BJ) single point of a molecule in our DFT code, with a search for lower electronic states (2 atoms): 11 s on 8 vCPUs (AMD EPYC).", "ωB97M-V single point of a molecule in our DFT code, with a search for lower electronic states (2 atoms): 28 s on 8 vCPUs (AMD EPYC).", "rev-vdW-DF2 single point in our DFT code, with a search for lower electronic states (163 atoms): 75 s on 16 vCPUs (AMD EPYC).", "RPBE single point in our DFT code, with a search for lower electronic states (163 atoms): 67 s on 16 vCPUs (AMD EPYC).", "HSE06-D3(BJ) single point in our DFT code, with a search for lower electronic states (163 atoms): 20 s on one H200.", "ωB97M-V single point in our DFT code, with a search for lower electronic states (163 atoms): 67 s on one H200.", "rev-vdW-DF2 single points on 3 structures in our DFT code, with a search for lower electronic states (163 atoms): 307 s on 16 vCPUs (AMD EPYC).", "RPBE single points on 3 structures in our DFT code, with a search for lower electronic states (163 atoms): 248 s on 16 vCPUs (AMD EPYC).", "HSE06-D3(BJ) single points on 3 structures in our DFT code, with a search for lower electronic states (163 atoms): 55 s on one H200.", "ωB97M-V single points on 3 structures in our DFT code, with a search for lower electronic states (163 atoms): 180 s on one H200.", "r²SCAN+rVV10 force constants by finite differences in our DFT code, 4 runs (161 to 163 atoms): 699 to 983 s each on 16 vCPUs (AMD EPYC).", "r²SCAN+rVV10 force constants by finite differences in our DFT code (2 atoms): 37 s on 8 vCPUs (AMD EPYC).", "single points of a molecule or a capped cluster in HSE06-D3(BJ), ωB97M-V, r²SCAN+rVV10, in a triple-zeta basis, in our DFT code, 5 runs (2 to 17 atoms): 3 to 11 s each on 8 vCPUs (AMD EPYC).", "CCSD(T) of a molecule or a capped cluster in a triple-zeta basis, with MP2 in a quadruple-zeta one, in our DFT code, 4 runs (15 to 17 atoms): 70 to 102 s each on 16 vCPUs (AMD EPYC, Intel Xeon).", "CCSD(T) of a molecule or a capped cluster in a triple-zeta basis, with MP2 in a quadruple-zeta one, in our DFT code (2 atoms): 3 s on 8 vCPUs (AMD EPYC)."]}